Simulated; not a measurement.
{"material": "amorphous Al₅₁Si₂₇Hf₁₁Ta₁₁ oxide", "family": "amorphous high-κ oxides", "design": {"base": "Al", "second": "Ta", "second_percent": 11, "third": "Hf", "third_percent": 11, "fourth": "Si", "fourth_percent": 27, "nitrogen": 0}, "nominal_atomic_percent": {"Al": 18.21, "Hf": 3.93, "O": 64.29, "Si": 9.64, "Ta": 3.93}, "method": "One cell of this glass, which learned potentials quenched from the melt and DFT then relaxed. One cell's values scatter about the glass's. Springs kept the hot anions from pairing. So fast a quench leaves more disorder than a real glass has, and the composition may really crystallise or unmix. VASP then calculated the cells in r²SCAN+rVV10 at one k-point, without spin. A cell counts as relaxed if no force is over 0.15 eV/Å. A learned potential proposes how the ions follow a strain or a field, and directions in which it slides are pinned. That can leave one cell's modulus a fifth too high. The moduli are Voigt's averages, an upper bound. Neighbours are counted within 1.32 times the cation's usual distance to its three nearest anions, and their means are over the cations. The mean bond length averages each kind of bond's median. The formation energy is from the elements' crystals and molecules, whose runs had their own cutoff and k-meshes, with no correction. The electrons' responses are plain r²SCAN's. The spectrum is of independent electrons on a finer mesh, with the empty bands raised by HSE06's shift. Tauc's line is fitted where α is 30,000 to 200,000 per cm, and no gap is given where it ends well below the cells' lowest transitions. The index is at 633 nm, from ε∞ in a finite field, with that spectrum's dispersion.", "check_against_measurements": {"summary": "Against measurements on dense films and bulk glasses of oxides and oxynitrides, this method's mean error, and its root-mean-square error in a change, were: density 1% low and 5% (45 cases); Young's modulus 18% low and 21% (29 cases); index 1% high and 3% (34 cases); dielectric constant κ 3% low and 37% (76 cases); Tauc gap 13% low and 23% (31 cases, and 1 with no value). Over amorphous materials of all sorts, they were 1% high and 2% for 50 bond lengths, and 1% high and 13% for 53 coordination numbers. No formation energy or thermal conductivity was compared.", "properties": {"density": {"bar": "met", "least_change_taken_as_resolved": "12%"}, "Young's modulus": {"bar": "missed, with an error in a change of 21% (23% among films), against a bar of 11% and 64% for predicting no change", "least_change_taken_as_resolved": "26%"}, "refractive index": {"bar": "missed, with an error in a change of 4.1% among films, against a bar of 3.5% and 19% for predicting no change", "least_change_taken_as_resolved": "7%"}, "dielectric constant κ": {"bar": "missed, with an error in a change of 37% (45% among films), against a bar of 15% and 90% for predicting no change", "least_change_taken_as_resolved": "57%"}, "Tauc gap": {"bar": "missed, with an error in a change of 23%, against a bar of 9% and 39% for predicting no change", "least_change_taken_as_resolved": "26%"}, "mean bond length": {"bar": "missed, with an error in a change of 2.7% among films, against a bar of 2% and 22% for predicting no change", "least_change_taken_as_resolved": "4%"}, "mean coordination number": {"bar": "missed, with an error in a change of 13% (15% among films), against a bar of 10% and 69% for predicting no change", "least_change_taken_as_resolved": "17%"}}}, "atoms_in_the_cell": {"Al": 18, "Hf": 3, "O": 63, "Si": 10, "Ta": 4}, "density_g_per_cm3": 4.342, "youngs_modulus_gpa": 118.841, "mean_coordination": 4.743, "mean_bond_length_angstrom": 1.828, "formation_energy_ev_per_atom": -3.144, "bulk_modulus_gpa": 81.439, "shear_modulus_gpa": 47.28, "failures": [], "structure_from_the_learned_potential": {"cubic_cell_side_angstrom": 10.554, "positions_angstrom": {"Al": [[5.061, 5.512, 8.945], [10.159, 0.921, 1.969], [7.21, 3.611, 7.597], [2.892, 0.901, 1.274], [3.254, 8.206, 2.385], [1.971, 2.289, 3.922], [4.075, 7.68, 6.667], [9.898, 5.627, 3.153], [3.107, 1.943, 6.42], [9.883, 2.396, 6.676], [7.779, 3.206, 2.69], [8.599, 5.05, 5.311], [8.904, 8.284, 1.734], [3.075, 7.381, 9.589], [2.15, 9.995, 8.003], [7.196, 8.493, 5.798], [5.99, 6.145, 6.201], [9.981, 8.703, 4.248]], "Hf": [[8.055, 0.68, 4.328], [1.639, 3.897, 1.446], [5.049, 2.099, 3.94]], "O": [[1.432, 7.271, 9.062], [10.25, 8.603, 0.711], [4.393, 6.62, 10.481], [7.903, 3.856, 9.128], [5.8, 8.817, 9.992], [7.589, 6.425, 5.627], [8.389, 3.977, 1.2], [6.006, 5.74, 1.745], [5.877, 7.87, 6.806], [9.956, 5.692, 9.769], [2.736, 1.096, 7.967], [9.035, 8.848, 5.842], [9.4, 1.168, 5.564], [9.71, 0.879, 0.242], [2.416, 8.313, 0.743], [3.38, 1.682, 2.768], [5.014, 8.342, 2.103], [3.388, 2.965, 4.928], [3.617, 4.429, 1.756], [6.855, 1.982, 7.39], [5.943, 0.285, 3.227], [0.774, 2.189, 2.538], [1.816, 4.128, 3.544], [6.009, 3.048, 2.083], [8.106, 6.932, 0.81], [1.922, 4.503, 9.976], [2.22, 5.563, 5.718], [8.635, 3.786, 6.519], [7.007, 2.42, 4.374], [9.437, 9.963, 3.095], [4.782, 1.25, 5.952], [8.473, 4.604, 3.618], [2.114, 0.799, 5.126], [1.072, 8.819, 4.561], [10.315, 1.788, 8.283], [3.431, 9.072, 8.921], [0.257, 5.22, 1.775], [3.886, 6.608, 8.078], [0.738, 9.565, 7.076], [10.298, 5.555, 4.988], [4.592, 3.888, 9.521], [9.7, 7.498, 7.88], [5.063, 4.424, 3.83], [1.026, 10.143, 9.565], [3.293, 9.477, 3.587], [7.252, 9.004, 1.622], [8.691, 1.706, 2.671], [5.962, 4.862, 7.369], [2.89, 3.461, 7.374], [1.371, 10.472, 1.569], [2.289, 2.177, 0.242], [6.903, 8.638, 4.093], [2.91, 6.672, 3.117], [9.487, 7.368, 3.186], [4.147, 0.18, 0.278], [0.41, 5.241, 7.511], [0.691, 3.212, 5.839], [4.467, 6.444, 5.376], [9.147, 10.007, 8.465], [6.633, 6.078, 9.652], [5.354, 0.14, 8.317], [6.9, 10.292, 6.071], [3.123, 9.133, 6.275]], "Si": [[0.174, 6.435, 8.575], [0.836, 4.828, 6.026], [10.09, 0.547, 9.287], [5.176, 4.448, 2.146], [5.988, 0.744, 6.97], [4.717, 9.929, 9.569], [9.827, 9.022, 7.348], [2.359, 9.707, 4.887], [6.17, 9.291, 2.829], [1.093, 9.284, 0.475]], "Ta": [[6.159, 7.347, 0.595], [2.92, 3.171, 9.193], [8.297, 5.136, 10.376], [3.277, 5.225, 4.184]]}}, "structure_relaxed_by_dft": {"cubic_cell_side_angstrom": 10.508, "positions_angstrom": {"Al": [[5.049, 5.477, 8.908], [10.103, 0.897, 1.961], [7.193, 3.595, 7.563], [2.86, 0.905, 1.29], [3.232, 8.191, 2.371], [1.888, 2.332, 3.951], [4.05, 7.663, 6.655], [9.867, 5.567, 3.132], [3.081, 1.972, 6.398], [9.838, 2.369, 6.622], [7.738, 3.145, 2.714], [8.559, 5.038, 5.29], [8.881, 8.256, 1.731], [3.06, 7.331, 9.552], [2.155, 9.967, 7.961], [7.171, 8.429, 5.779], [5.938, 6.109, 6.136], [9.95, 8.633, 4.224]], "Hf": [[8.002, 0.608, 4.313], [1.622, 3.877, 1.455], [5.005, 2.089, 3.926]], "O": [[1.425, 7.252, 9.001], [10.204, 8.548, 0.672], [4.389, 6.571, 10.435], [7.881, 3.815, 9.096], [5.792, 8.787, 9.939], [7.543, 6.418, 5.569], [8.322, 3.911, 1.218], [6.027, 5.726, 1.767], [5.845, 7.824, 6.781], [9.928, 5.648, 9.718], [2.726, 1.122, 7.947], [9.0, 8.811, 5.798], [9.367, 1.123, 5.529], [9.666, 0.882, 0.236], [2.419, 8.273, 0.725], [3.324, 1.719, 2.767], [4.994, 8.28, 2.098], [3.357, 3.005, 4.899], [3.613, 4.443, 1.874], [6.859, 1.967, 7.347], [5.874, 0.288, 3.199], [0.731, 2.176, 2.551], [1.734, 4.161, 3.532], [5.967, 3.018, 2.097], [8.093, 6.905, 0.794], [1.963, 4.531, 9.968], [2.225, 5.547, 5.682], [8.616, 3.768, 6.484], [6.975, 2.368, 4.366], [9.405, 9.873, 3.048], [4.748, 1.269, 5.935], [8.449, 4.548, 3.616], [2.1, 0.822, 5.12], [1.083, 8.781, 4.535], [10.285, 1.79, 8.23], [3.421, 9.028, 8.879], [0.192, 5.164, 1.703], [3.867, 6.566, 8.043], [0.745, 9.526, 7.04], [10.255, 5.539, 4.971], [4.601, 3.841, 9.482], [9.653, 7.447, 7.813], [5.11, 4.441, 3.877], [1.029, 10.109, 9.511], [3.293, 9.472, 3.563], [7.224, 8.966, 1.6], [8.626, 1.639, 2.659], [5.936, 4.832, 7.313], [2.849, 3.494, 7.342], [1.353, 10.417, 1.568], [2.249, 2.175, 0.251], [6.926, 8.661, 4.068], [2.846, 6.677, 3.098], [9.461, 7.305, 3.163], [4.116, 0.175, 0.305], [0.426, 5.183, 7.473], [0.701, 3.169, 5.757], [4.428, 6.472, 5.316], [9.099, 9.964, 8.415], [6.626, 6.035, 9.606], [5.316, 0.182, 8.303], [6.845, 10.227, 6.054], [3.122, 9.13, 6.26]], "Si": [[0.177, 6.39, 8.521], [0.852, 4.795, 5.98], [10.046, 0.549, 9.236], [5.195, 4.444, 2.185], [5.956, 0.748, 6.944], [4.694, 9.894, 9.539], [9.789, 8.98, 7.302], [2.356, 9.692, 4.868], [6.135, 9.257, 2.801], [1.089, 9.237, 0.455]], "Ta": [[6.157, 7.317, 0.584], [2.908, 3.161, 9.154], [8.28, 5.086, 10.356], [3.277, 5.213, 4.135]]}}, "run_times": ["melt and quench on the learned potential PET-MAD-S 1.6 (with VASP's single points, to correct its pressure), 6 runs (98 to 101 atoms): 2,833 to 6,405 s each on 4 vCPUs (AMD EPYC, Intel Xeon).", "r²SCAN+rVV10 relaxation in VASP, 6 runs (98 to 101 atoms): 330 to 981 s each on 16 vCPUs (AMD EPYC).", "r²SCAN response to a field in VASP, 4 runs (98 to 101 atoms): 1,371 to 2,541 s each on 16 vCPUs (AMD EPYC).", "r²SCAN+rVV10 force constants in VASP, 4 runs (98 to 101 atoms): 407 to 955 s each on 16 vCPUs (AMD EPYC).", "r²SCAN+rVV10 elastic constants in VASP, 6 runs (98 to 101 atoms): 738 to 1,047 s each on 16 vCPUs (AMD EPYC, Intel Xeon).", "HSE06 levels in VASP, 4 runs (98 to 101 atoms): 117 to 204 s each on 16 vCPUs (AMD EPYC, Intel Xeon).", "r²SCAN optical spectrum in VASP, 4 runs (98 to 101 atoms): 398 to 1,454 s each on 16 vCPUs (AMD EPYC, Intel Xeon)."]}